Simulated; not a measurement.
{"material": "amorphous Al₇₉Ti₁₄La₇ oxide", "nominal_atomic_percent": {"Al": 30.74, "La": 2.72, "O": 61.09, "Ti": 5.45}, "how_its_cells_were_made": "The learned potential PET-MAD-S 1.6 cooled 6 melts of about 100 atoms (starting temperature 3000 to 3400 K) at 65 to 74 K/ps, with its pressure corrected to DFT's, to 45% of their starting temperature, and then to 300 K in a few ps. VASP, in r²SCAN+rVV10 without spin, then relaxed each glass's atoms and volume at 0 K. Springs kept the hot anions from pairing. So fast a quench leaves more disorder than a real glass has, and the composition may really crystallise or unmix.", "cells": 6, "density": {"method": "The volume that VASP's r²SCAN+rVV10 gave after the learned potential's quench.", "known_error": "It was 4% from the measured density (root mean square) in 45 oxide glasses and dense films.", "g_per_cm3": 3.58}, "thermal_conductivity": {"method": "Calculated by the harmonic theory of Allen and Feldman, in r²SCAN+rVV10 without spin, by our plane-wave PAW DFT code. That relaxed each cell's atoms again at its volume, to 0.003 eV/Å, and found its force constants by perturbation theory, at 500 eV and Γ. They were interpolated to 4×4×4 wavevectors, with the long-ranged forces of the Born charges. A mode's diffusivity sums its couplings to the others by the heat flux, and we gave that sum's delta function a Gaussian's standard deviation of 1.4 to 1.5 meV, which is four spacings of the lower half of the modes. The modes have Bose–Einstein statistics, and the structure is frozen at every temperature. Anharmonicity, the long free paths of sound waves, any electrons' heat and a film's interfaces are left out.", "known_error": "It usually reads low, and it failed its check on films. For about 55 bulk oxide glasses at room temperature, it gave a median 0.8 of the measured value, and 0.65 to 1.1 for eight in ten. About a quarter of those were measured as diffusivities, which we multiplied by our own heat capacities. For 19 oxide and nitride films the median was 0.8 too, but that range was 0.5 to 1.6, and it predicted the changes between one laboratory's films no better than assuming none. In–Zn and In–Ga–Zn oxides read 0.45 to 0.75, and no oxide of Hf or Zr could be checked. Other temperatures are nearly unchecked, and the cold values can be much lower still, as Si₃N₄'s was at 100 K.", "numerical_tests": "In tests on three to fourteen oxide cells each, other k-points, a higher cutoff or HSE06 moved the value at 300 K by under 2%. Twice the atoms moved Al₂O₃'s by 2%, and SiO₂'s by −1 ± 8%. VASP's force constants, with our own sum, agreed within 3% in two cells.", "at_300_k_w_per_m_k": 1.32, "its_standard_error_over_the_cells": 0.02, "by_cell_at_300_k_w_per_m_k": {"1": 1.36, "2": 1.37, "3": 1.33, "4": 1.3, "5": 1.22, "6": 1.31}, "thermal_diffusivity_at_300_k_mm2_per_s": 0.539, "by_temperature_w_per_m_k": {"100 K": 0.508, "150 K": 0.802, "200 K": 1.03, "250 K": 1.19, "300 K": 1.32, "400 K": 1.47, "500 K": 1.56, "600 K": 1.62}}, "minimum_thermal_conductivity": {"method": "Cahill and Pohl's formula, for comparison, with the speeds of sound from Voigt's averages of VASP's r²SCAN+rVV10 elastic constants. For those a learned potential proposed how the ions follow a strain.", "known_error": "For about 75 oxides and nitrides, the value at 300 K was a median 1.0 times the measured one, and 0.7 to 1.6 for eight in ten. Such cells' Young's moduli average about a fifth under the measured ones, so the speeds are probably a tenth low.", "longitudinal_and_transverse_speeds_km_per_s": [7.41, 3.95], "at_300_k_w_per_m_k": 1.3, "at_high_temperature_w_per_m_k": 1.7}, "thermodynamics": {"method": "Our harmonic sums over the same r²SCAN+rVV10 modes of our DFT code, at constant volume.", "known_error": "They weren't checked against measurements. They leave out anharmonicity, expansion, the glass transition and the configurational entropy.", "heat_capacity_j_per_g_k": {"100 K": 0.212, "150 K": 0.362, "200 K": 0.493, "250 K": 0.599, "300 K": 0.682, "400 K": 0.795, "500 K": 0.863, "600 K": 0.906}, "vibrational_entropy_at_300_k_j_per_k_and_mole_of_atoms": 14.5, "zero_point_energy_mev_per_atom": 86.1}, "vibrations": {"method": "Our sums over the same harmonic r²SCAN+rVV10 modes and Allen–Feldman diffusivities of our DFT code, with the cells pooled. A participation ratio is 1 where all atoms share a mode's energy equally.", "known_error": "They weren't checked against measurements. In four cells of various glasses, VASP's wavenumbers agreed within about 5 cm⁻¹ (root mean square). So small a cell describes the lowest band poorly, and overstates a localised mode's participation ratio.", "columns": ["per cent of the modes", "their mean diffusivity in mm²/s", "per cent of the conductivity at 300 K", "their mean participation ratio at Γ", "per cent of the infrared intensity at Γ, by the Born charges of every cell"], "by_wavenumber_per_cm": {"0 to 100": [3.7, 0.864, 8.8, 0.12, 0.7], "100 to 200": [11.8, 0.668, 21.0, 0.42, 2.9], "200 to 300": [14.8, 0.629, 23.0, 0.49, 6.7], "300 to 400": [14.9, 0.567, 18.7, 0.49, 11.6], "400 to 500": [12.6, 0.495, 12.0, 0.47, 12.7], "500 to 600": [11.5, 0.406, 7.6, 0.42, 16.9], "600 to 700": [10.5, 0.303, 4.2, 0.34, 19.9], "700 to 800": [9.3, 0.264, 2.6, 0.28, 16.7], "800 to 900": [7.2, 0.271, 1.6, 0.22, 8.5], "900 to 1000": [3.4, 0.226, 0.5, 0.12, 3.2], "1000 to 1100": [0.2, 0.083, 0.0, 0.02, 0.3]}}, "dielectric_response": {"method": "Perturbation theory in r²SCAN+rVV10 by our DFT code, on a shifted 2×2×2 mesh, with the ions' part from the harmonic modes at Γ. One soft mode can dominate that part in a cell, so these are medians over every cell.", "known_error": "These weren't themselves checked against measurements. In 356 oxide cells both constants were a median 2% above those of a method in VASP, whose static constant erred by about 25% against measured oxides. That one was 1.6 to 1.8 times too high for five of nine films with much La or Zr, and only 0.4 to 0.6 of the four highest measured constants, those of Nb₂O₅, SrTa₂O₆, LaLuO₃ and a bismuth borate.", "electronic_dielectric_constant": 3.29, "static_dielectric_constant": 12.1, "mean_born_charges_e": {"Al": 2.86, "La": 4.04, "O": -2.0, "Ti": 4.27}}, "run_times": ["r²SCAN+rVV10 relaxation, perturbation theory with a field and Allen–Feldman sums in our DFT code, 6 runs (98 to 103 atoms): 252 to 436 s each on 16 vCPUs (AMD EPYC)."]}